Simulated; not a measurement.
{"material": "A free film of monoclinic (P2₁/c) HfO2 with (100) faces, 6 layers of cations thick, at its crystal's own lattice, bare", "series": ["A free film of HfO2, about 1.5 nm thick, at its crystal's own lattice, bare. What changes is the phase and its face.", "A free film of HfO2 with faces that come from the fluorite cube's {100}, 6 layers of cations thick, at its crystal's own lattice, bare. What changes is the phase and its face.", "A free film of a compound in the phase monoclinic (P2₁/c) with (100) faces, 6 layers of cations thick, at its crystal's own lattice, bare. What changes is the compound.", "A free film of monoclinic (P2₁/c) HfO2 with (100) faces, at its crystal's own lattice, bare. What changes is the thickness.", "A free film of monoclinic (P2₁/c) HfO2 with (100) faces, 6 layers of cations thick, bare. What changes is the strain.", "A free film of monoclinic (P2₁/c) HfO2 with (100) faces, 6 layers of cations thick, at its crystal's own lattice, with both faces ended alike. What changes is the ending.", "A free film of monoclinic (P2₁/c) HfO2 with (100) faces, 6 layers of cations thick, at its crystal's own lattice, bare. What changes is the cell, in which a larger one allows more reconstructions."], "method": "Plane-wave PAW DFT in VASP 6.6.1, with static nuclei and a 600 eV cutoff, on a neutral periodic film of Hf12O24 with 14 Å of vacuum and a dipole correction. It was cut from the crystal's r²SCAN+rVV10 structure (indexed on a cell of 5.087, 5.183 and 5.249 Å at 90.0°, 99.3° and 90.0°), with a face of 5.183 × 5.249 Å at 90.0°. Energies are on a 2×2 k-mesh that is shifted off Γ. Levels are on a 2×2 one with Γ, which can miss a band's edge, and so are HSE06's energies, as differences from r²SCAN+rVV10's. One-shot HSE06 is HSE06's energy and levels on r²SCAN+rVV10's orbitals, without self-consistency. There is no vibrational energy, substrate or electrode. The learned potential PET-MAD, with an electrostatic term of ours, relaxed 301 arrangements of a face on 2 cuts of the crystal, with the inside held, and then 30 whole films. It also relaxed 4 starts made from the forms that like films take at another thickness or strain, in a smaller cell or in a like compound. With steps from PET-MAD, r²SCAN+rVV10 relaxed 3 structures, and this is the lowest that keeps the phase. The others ended +0.12 and +0.25 eV from it. No larger cell was searched, and no other phase unless this film or a like one fell into it. Every atom was free, with no symmetry. The other functionals' values are single points on that structure and on its crystal's. By our own marks, a film keeps its phase if at most a twentieth of its middle layers' bonds break, as few are new, and as vectors they lie within 0.42 Å of the crystal's on average. A bond that moves by over 1.2 Å counts as broken.", "known_errors": ["r²SCAN+rVV10's bare surface energies, as means over Wulff shapes, against 17 measured on oxides, nearly all by calorimetry on powders: 28% off on average (our mark is 25%), and 7 are too large in size; the changes between them are 79% off (mark 50%), and 37 of 49 go the right way. This missed our marks. The measurements disagree too: monoclinic ZrO2 has 3.45 J/m² by its heat of solution (Radha et al., 2009), and 1.93 by that of adsorbing water (Drazin and Castro, 2015).", "r²SCAN+rVV10's shifts of the outer atoms, against 18 from diffraction on TiO2, Al2O3, MgO and ZnO: 64% off on average (our mark is 40%), and 12 are too large in size; 16 of 18 have the right sign. This missed our marks.", "The crystals' ionisation energies in HSE06, one-shot or self-consistent, against 9 from photoemission on oxides and GaN: 7% off on average (our mark is 10%), and 3 are too large in size; the changes between them are 71% off (mark 50%), and 24 of 27 go the right way. This missed our marks.", "A search with twice the effort, from another seed, found a lower form, by over 0.02 J/m², in 0 of 40 bare films that keep their phase. The largest gain was 0.00 J/m², or 0% of their mean surface energy.", "The records give the forms so found, but a film with no such start may have missed as much.", "In PBEsol, Quantum ESPRESSO's energies for each area differ from VASP's by 1.1% on average, in 82 of our bare films.", "On average over the 348 of our bare HfO2 films that had both, one-shot HSE06 differs from self-consistent HSE06 by 0.3% in the energy for each area, +0.05 eV (+0.6%) in the ionisation energy and +0.13 eV (+2.5%) in the gap.", "Another code, our DFT code, with its own PAW files, puts the polar, antipolar and tetragonal crystals' r²SCAN+rVV10 energies over the monoclinic's within 2.1 meV per cation of VASP's, and within 3.5%."], "thickness_at_the_crystal's_density_nm": 1.51, "r²SCAN+rVV10_phase": "Of the 40 bonds that its middle has as cut, it has broken 0, and it has made 0 new. As vectors they lie 0.02 Å from the crystal's. The coordination there is 6.8. So it keeps its phase.", "energies": {"about": "The film's energy over that of its crystal, for the area of its two faces, so it's their mean.", "surface_energy_J_per_m2": {"r²SCAN+rVV10": 2.202, "r²SCAN": 1.965, "PBEsol": 1.815, "LDA": 2.035, "one-shot HSE06": 1.826, "HSE06": 1.822, "spread_as_percent_of_the_main_value": 18}, "the_compound's_usual_phase": "monoclinic (P2₁/c)", "the_film's_energy_over_that_phase's_crystal_meV_per_cation": {"r²SCAN+rVV10": 623.1, "r²SCAN": 556.0, "PBEsol": 513.6, "LDA": 575.8, "one-shot HSE06": 516.7, "HSE06": 515.5}}, "r²SCAN+rVV10_stress": {"about": "The film's stress beyond its crystal's, as the mean of its two faces. It's positive where a face would shrink, and x is along the cell's first axis.", "surface_stress_N_per_m": {"xx": 0.78, "yy": -0.33, "xy": 0.0}}, "levels_eV": {"the_top's_vacuum_over_the_bottom's": {"r²SCAN+rVV10": 0.0, "r²SCAN": 0.0, "PBEsol": 0.0, "LDA": 0.0, "HSE06": 0.0}, "about_the_edges": "Against the vacuum beside each face. The film's own edges are its last filled and first empty levels, wherever in the film they lie. The crystal's edges are those of the bulk, placed by the mean potential at the middle layers' cations, so they leave out surface states and confinement.", "the_film's_own_edges": {"r²SCAN+rVV10": {"top": {"ionisation_energy": 7.56, "electron_affinity": 3.37}, "bottom": {"ionisation_energy": 7.56, "electron_affinity": 3.37}, "gap": 4.19}, "one-shot HSE06": {"top": {"ionisation_energy": 8.3, "electron_affinity": 2.92}, "bottom": {"ionisation_energy": 8.3, "electron_affinity": 2.92}, "gap": 5.38}, "HSE06": {"top": {"ionisation_energy": 8.28, "electron_affinity": 3.02}, "bottom": {"ionisation_energy": 8.27, "electron_affinity": 3.02}, "gap": 5.25}}, "the_crystal's_edges": {"r²SCAN+rVV10": {"top": {"ionisation_energy": 7.94, "electron_affinity": 3.38}, "bottom": {"ionisation_energy": 7.93, "electron_affinity": 3.38}, "gap": 4.55}, "one-shot HSE06": {"top": {"ionisation_energy": 8.67, "electron_affinity": 2.92}, "bottom": {"ionisation_energy": 8.67, "electron_affinity": 2.92}, "gap": 5.76}, "HSE06": {"top": {"ionisation_energy": 8.68, "electron_affinity": 3.02}, "bottom": {"ionisation_energy": 8.68, "electron_affinity": 3.02}, "gap": 5.66}}}, "r²SCAN+rVV10_structure": {"about": "Coordinations are Hoppe's effective ones, with their weighted bond lengths. An anion's charge is Bader's, with its hydrogens'. A face's anions are those down to 1.2 Å under its outer layer of cations.", "space_group_within_0.05_A": "P2_1/c", "its_cut_leaves_two_like_faces": true, "the_crystal": {"coordination": 6.8, "bond_A": 2.125, "bader_charge_e": 2.65, "anions": ["4 O on 3 cations at 2.08 Å, -1.30 e", "4 O on 4 cations at 2.19 Å, -1.35 e"]}, "layers_of_cations_from_the_top": {"coordination": [5.3, 6.7, 6.8, 6.8, 6.7, 5.3], "bond_A": [2.074, 2.121, 2.126, 2.126, 2.121, 2.074], "bader_charge_e": [2.57, 2.64, 2.65, 2.65, 2.64, 2.57]}, "spacings_between_them_A": [2.189, 2.787, 2.234, 2.787, 2.189], "their_changes_from_the_crystal's_percent": [-2.2, 0.2, -0.2, 0.2, -2.2], "each_face's_anions_and_any_foreign_ones_inside": {"top": ["2 O on 2 cations at 1.97 Å, -1.22 e", "2 O on 4 cations at 2.23 Å, -1.38 e"], "bottom": ["2 O on 2 cations at 1.97 Å, -1.22 e", "2 O on 4 cations at 2.23 Å, -1.38 e"]}, "cell_A": [[5.183, 0.0, 0.0], [0.0, 5.249, 0.0], [0.0, 0.0, 28.2]], "fractional_positions": {"O": "0.8260 0.0473 0.7522; 0.6769 0.5473 0.7522; 0.2650 0.9929 0.6894; 0.2380 0.4928 0.6894; 0.7452 0.9643 0.6652; 0.7577 0.4643 0.6652; 0.1597 0.8850 0.6023; 0.3432 0.3851 0.6023; 0.6573 0.7339 0.5756; 0.8458 0.2339 0.5756; 0.2424 0.6482 0.5097; 0.2606 0.1482 0.5097; 0.7425 0.1268 0.4903; 0.7605 0.6268 0.4903; 0.1572 0.0413 0.4244; 0.3456 0.5414 0.4243; 0.6598 0.8901 0.3977; 0.8432 0.3902 0.3977; 0.2453 0.8110 0.3348; 0.2577 0.3110 0.3348; 0.7650 0.7824 0.3106; 0.7380 0.2823 0.3106; 0.3261 0.7280 0.2478; 0.1769 0.2281 0.2478", "Hf": "0.9321 0.7412 0.7161; 0.5709 0.2412 0.7161; 0.4520 0.7226 0.6384; 0.0510 0.2226 0.6384; 0.9571 0.8947 0.5396; 0.5459 0.3947 0.5396; 0.4571 0.8803 0.4604; 0.0459 0.3803 0.4604; 0.9520 0.0526 0.3616; 0.5510 0.5527 0.3616; 0.0709 0.5341 0.2839; 0.4320 0.0341 0.2839"}}, "run_times": ["a crystal's r²SCAN+rVV10 relaxation in VASP, with steps from PET-MAD (12 atoms): 473 s on 16 vCPUs (AMD EPYC).", "a search of the faces with the learned potential PET-MAD, 3 runs (36 atoms): 113 to 415 s each on 16 vCPUs (AMD EPYC, Intel Xeon).", "a film's r²SCAN+rVV10 relaxation in VASP, with steps from PET-MAD, 3 runs (36 atoms): 467 to 580 s each on 16 vCPUs (AMD EPYC).", "relaxations with the learned potential PET-MAD, 2 runs (36 atoms): 23 to 24 s each on 8 vCPUs (AMD EPYC, Intel Xeon).", "a film's single points in VASP, in r²SCAN+rVV10, r²SCAN, PBEsol and the LDA, with Bader's charges by critic2 (36 atoms): 401 s on 16 vCPUs (Intel Xeon).", "a film's one-shot HSE06 single point in VASP, after one in r²SCAN+rVV10 (36 atoms): 400 s on 16 vCPUs (AMD EPYC).", "a film's HSE06 single point in VASP, after one in r²SCAN+rVV10 (36 atoms): 1,178 s on 32 vCPUs (Intel Xeon).", "a crystal's single points in VASP, in r²SCAN+rVV10, r²SCAN, PBEsol and the LDA, with Bader's charges by critic2 (12 atoms): 158 s on 8 vCPUs (AMD EPYC).", "a crystal's one-shot HSE06 single point in VASP, after one in r²SCAN+rVV10, 2 runs (12 atoms): 101 to 135 s each on 8 vCPUs (AMD EPYC).", "a crystal's HSE06 single point in VASP, after one in r²SCAN+rVV10 (12 atoms): 631 s on 16 vCPUs (AMD EPYC).", "a crystal's single points in VASP, in r²SCAN+rVV10, r²SCAN, PBEsol and the LDA, with Bader's charges by critic2 (12 atoms): 176 s on 16 vCPUs (AMD EPYC).", "a crystal's HSE06 single point in VASP, after one in r²SCAN+rVV10 (12 atoms): 583 s on 32 vCPUs (AMD EPYC)."]}